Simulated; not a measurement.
{"material": "Fm-3m Pt(100) on Pnma NiGe(001)", "family": "joints between two conductors", "design": {"substrate": "NiGe", "film": "Pt", "fit": 1}, "method": "One abrupt interface between two stoichiometric slabs in vacuum, at 0 K, with the film strained to the substrate. Indices are on the axes of each space group's standard setting. Each crystal was relaxed beforehand in r²SCAN+rVV10 in VASP. The learned potential PET-MAD ranked its faces and endings, and with D3 chose the arrangement, and but for magnetic metals and some other magnets set the film's thinning and inner displacements and each slab's far face, which DFT holds as they are. r²SCAN+rVV10 in our DFT code (PAW, 480 eV, dipole correction) relaxed up to 6 Å on each side of the interface, and the same atoms of each slab alone, for up to three pairs of endings. The values are those of the pair with the highest work of separation less the cost of its two cuts, which is the potential's less what the bare slabs gain in DFT.", "check_against_measurements": {"summary": "The works were compared with published values for 30 pairs. The 6 pairs of solid elements, whose values rest on estimated surface energies, were 0.27 J/m² off (root mean square), but the 24 of a metal on a carbide, nitride or boride, mostly measured as liquid drops and then raised by 28% (the median by which the solid metals' calculated surface energies exceed their liquids' measured surface tensions), were 1.3 J/m² too high on average, and their differences hardly beat predicting none (1.15 against 1.26 J/m²). The work functions of 41 faces, nearly all of elements, were 0.31 eV off, and 0.11 eV too low on average. Works between other compounds, and the distance, are unchecked. About a fifth of the library was added after this comparison: most of its magnets, ordered alloys and semimetals, every crystal of over 24 atoms, and those with Pr, Nd or a noble gas.", "properties": {"work of separation": {"bar": "missed, with an error in a change of 1.18 J/m², against a bar of 0.45 and 1.44 for predicting no change", "least_change_taken_as_resolved": "1.45 J/m²"}, "contact potential": {"bar": "missed, with an error in a change of 0.41 eV, against a bar of 0.30 and 0.82 for predicting no change", "least_change_taken_as_resolved": "0.45 eV"}}}, "warnings": ["Nothing tests how far the two crystals would react in time, or whether this interface could be grown. Other faces, endings or oxygen contents can give very different values."], "substrate": {"formula": "NiGe", "space_group": "Pnma", "lattice_lengths_A": [5.315, 3.426, 5.777], "face": "(001)", "cells_in_the_ending": 1, "outer_planes_before_relaxing": "Ge, Ni at 0.6 Å, Ni at 1.3 Å, Ge at 1.9 Å", "on_the_relaxed_bare_face": "each element's outermost atom lies at a depth of 0.0 Å for Ge and 0.8 Å for Ni", "bare_work_function_eV": 4.55}, "film": {"formula": "Pt", "space_group": "Fm-3m", "lattice_lengths_A": [3.935, 3.935, 3.935], "face": "(100)", "cells_in_the_ending": 1, "outer_planes_before_relaxing": "Pt, Pt at 2.0 Å", "note": "The lattice lengths are the unstrained crystal's, and the bare levels the strained film's.", "bare_work_function_eV": 5.81}, "fit": "7 cells of Pt(100) on 3 of NiGe(001), with [01-3] along [1-10], in 54.6 Å² and 90 atoms; the film is strained by +3.6% and −2.7% in the plane and −0.8% along its normal", "values": {"work_of_separation_J_per_m2": 4.04, "shortest_distance_across_A": 2.36, "contact_potential_eV": 1.26}, "standard_errors": {}, "definitions": {"work_of_separation_J_per_m2": "The energy to part the interface into two relaxed slabs, with the film still strained.", "shortest_distance_across_A": "The shortest distance between an atom of the substrate and one of the film.", "contact_potential_eV": "The film's work function less the substrate's, on the bare faces that join."}, "search": ["the learned potential PET-MAD, with D3's dispersion, relaxed 32 placings, and has a work of separation of 4.01 J/m² for this one", "NiGe ends, before relaxing and in one cell of its face, in Ge, Ni at 0.6 Å, Ni at 1.3 Å, Ge at 1.9 Å"], "other_endings": [], "bonding": "shortest distance across 2.36 Å (Pt–Ge, the film's atom first); contacts within 1.17 times their covalent radii and 0.7 Å of both atoms' shortest: Pt–Ge 18.3 per nm² at 2.36–2.69 Å, Pt–Ni 20.1 per nm² at 2.56–2.89 Å", "structure": {"cell_A": [[3.426, 5.315, 0.0], [-6.851, 5.315, 0.0], [0.0, 0.0, 35.84]], "symbols": "Ge Ni Ni Ge Ge Ni Ni Ge Ge Ni Ni Ge Ge Ni Ni Ge Ge Ni Ni Ge Ge Ni Ni Ge Ge Ni Ni Ge Ge Ni Ni Ge Ge Ni Ni Ge Ge Ni Ni Ge Ge Ni Ni Ge Ge Ni Ni Ge Pt Pt Pt Pt Pt Pt Pt Pt Pt Pt Pt Pt Pt Pt Pt Pt Pt Pt Pt Pt Pt Pt Pt Pt Pt Pt Pt Pt Pt Pt Pt Pt Pt Pt Pt Pt Pt Pt Pt Pt Pt Pt", "substrate_atoms": 48, "positions_from_the_learned_potential_A": [[-2.56, 6.93, 7.11], [-0.85, 5.44, 7.66], [-0.85, 8.03, 8.24], [-2.57, 9.6, 8.76], [-0.85, 6.37, 9.87], [-2.57, 7.96, 10.44], [-5.99, 5.28, 11.09], [-4.28, 3.68, 11.72], [-2.55, 6.95, 12.72], [-0.83, 5.34, 13.37], [-0.83, 7.99, 14.0], [-2.58, 9.63, 14.54], [-0.81, 6.31, 15.69], [-2.57, 7.92, 16.06], [-5.98, 5.28, 16.77], [-4.32, 3.69, 17.21], [0.86, 1.62, 7.11], [-4.28, 5.44, 7.66], [-4.28, 8.03, 8.24], [0.86, 4.29, 8.76], [-4.28, 6.37, 9.87], [0.86, 2.65, 10.44], [0.86, 5.28, 11.09], [-4.28, 8.99, 11.72], [0.83, 1.63, 12.71], [-4.27, 5.36, 13.31], [-4.3, 8.01, 13.96], [0.85, 4.29, 14.67], [-4.34, 6.35, 15.57], [0.73, 2.63, 16.25], [0.96, 5.27, 16.98], [-4.25, 8.6, 17.49], [0.86, 6.93, 7.11], [2.57, 5.44, 7.66], [-0.85, 2.71, 8.24], [-2.57, 4.29, 8.76], [-0.85, 1.05, 9.87], [-2.57, 2.65, 10.44], [-2.57, 5.28, 11.09], [-0.86, 3.68, 11.72], [0.85, 6.96, 12.71], [2.52, 5.35, 13.33], [-0.87, 2.68, 14.0], [-2.57, 4.34, 14.62], [-0.88, 0.97, 15.61], [-2.53, 2.61, 16.15], [-2.63, 5.49, 16.95], [-1.04, 3.77, 17.46], [0.23, 1.54, 28.73], [3.16, 4.96, 26.83], [0.23, 1.54, 24.89], [3.16, 4.96, 22.94], [0.23, 1.53, 20.99], [3.16, 5.05, 19.04], [-1.24, 3.82, 28.73], [-1.73, 1.92, 26.83], [-1.24, 3.82, 24.89], [-1.74, 1.91, 22.95], [-1.24, 3.79, 21.04], [-1.86, 1.85, 18.81], [1.21, 5.34, 28.73], [0.72, 3.44, 26.83], [1.21, 5.33, 24.89], [0.72, 3.44, 22.95], [1.2, 5.35, 20.98], [0.7, 3.37, 19.06], [-2.71, 6.1, 28.73], [-3.2, 4.2, 26.83], [-2.71, 6.09, 24.89], [-3.22, 4.19, 22.94], [-2.71, 6.12, 21.01], [-3.15, 4.21, 19.19], [-0.26, 7.61, 28.73], [-0.75, 5.71, 26.83], [-0.26, 7.61, 24.89], [-0.75, 5.72, 22.95], [-0.3, 7.59, 20.99], [-0.77, 5.73, 18.97], [-4.18, 8.37, 28.73], [-4.67, 6.47, 26.83], [-4.18, 8.37, 24.89], [-4.67, 6.47, 22.94], [-4.2, 8.35, 20.99], [-4.7, 6.4, 18.78], [-5.16, 4.58, 28.73], [-2.22, 7.99, 26.83], [-5.16, 4.58, 24.89], [-2.23, 7.99, 22.95], [-5.19, 4.57, 20.98], [-2.31, 7.89, 18.89]], "relaxed_positions_A": [[-2.56, 6.93, 7.11], [-0.85, 5.44, 7.66], [-0.85, 8.03, 8.24], [-2.57, 9.6, 8.76], [-0.85, 6.37, 9.87], [-2.57, 7.96, 10.44], [-5.99, 5.28, 11.09], [-4.28, 3.68, 11.72], [-2.54, 6.95, 12.72], [-0.83, 5.33, 13.37], [-0.83, 7.99, 14.01], [-2.57, 9.64, 14.55], [-0.8, 6.31, 15.68], [-2.56, 7.93, 16.09], [-6.01, 5.28, 16.76], [-4.31, 3.72, 17.25], [0.86, 1.62, 7.11], [-4.28, 5.44, 7.66], [-4.28, 8.03, 8.24], [0.86, 4.29, 8.76], [-4.28, 6.37, 9.87], [0.86, 2.65, 10.44], [0.86, 5.28, 11.09], [-4.28, 8.99, 11.72], [0.85, 1.64, 12.71], [-4.26, 5.36, 13.31], [-4.28, 8.01, 13.96], [0.86, 4.29, 14.69], [-4.34, 6.37, 15.59], [0.7, 2.62, 16.27], [0.94, 5.27, 16.98], [-4.26, 8.62, 17.48], [0.86, 6.93, 7.11], [2.57, 5.44, 7.66], [-0.85, 2.71, 8.24], [-2.57, 4.29, 8.76], [-0.85, 1.05, 9.87], [-2.57, 2.65, 10.44], [-2.57, 5.28, 11.09], [-0.86, 3.68, 11.72], [0.86, 6.96, 12.71], [2.54, 5.34, 13.32], [-0.86, 2.69, 14.0], [-2.57, 4.35, 14.65], [-0.89, 0.96, 15.6], [-2.52, 2.61, 16.15], [-2.62, 5.51, 16.96], [-1.07, 3.78, 17.51], [0.25, 1.54, 28.72], [3.18, 4.96, 26.82], [0.25, 1.54, 24.88], [3.17, 4.96, 22.95], [0.24, 1.53, 21.0], [3.17, 5.03, 19.06], [-1.22, 3.82, 28.72], [-1.71, 1.92, 26.82], [-1.22, 3.82, 24.88], [-1.72, 1.91, 22.95], [-1.2, 3.79, 21.06], [-1.84, 1.83, 18.82], [1.23, 5.34, 28.72], [0.74, 3.44, 26.82], [1.23, 5.34, 24.88], [0.75, 3.44, 22.97], [1.21, 5.36, 21.0], [0.71, 3.35, 19.07], [-2.69, 6.1, 28.72], [-3.18, 4.2, 26.82], [-2.69, 6.09, 24.88], [-3.19, 4.19, 22.94], [-2.69, 6.13, 21.02], [-3.1, 4.21, 19.22], [-0.24, 7.61, 28.72], [-0.73, 5.72, 26.82], [-0.24, 7.61, 24.88], [-0.73, 5.72, 22.97], [-0.3, 7.59, 20.99], [-0.75, 5.75, 18.97], [-4.16, 8.37, 28.72], [-4.65, 6.47, 26.82], [-4.16, 8.37, 24.88], [-4.66, 6.47, 22.95], [-4.19, 8.34, 21.0], [-4.7, 6.36, 18.76], [-5.14, 4.58, 28.72], [-2.2, 7.99, 26.82], [-5.14, 4.58, 24.88], [-2.21, 8.0, 22.96], [-5.18, 4.56, 20.98], [-2.33, 7.88, 18.88]], "largest_force_eV_per_A": 0.019}, "run_times": ["structure search with the learned potential PET-MAD and D3 (90 atoms): 105 s on 16 vCPUs (AMD EPYC).", "r²SCAN+rVV10 relaxation of a slab in our DFT code, 3 runs (42 to 90 atoms): 49 to 243 s each on 16 vCPUs (AMD EPYC).", "r²SCAN+rVV10 single point of a slab in our DFT code, 3 runs (42 to 90 atoms): 67 to 333 s each on 16 vCPUs (AMD EPYC, Intel Xeon)."]}